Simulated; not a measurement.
{"formula": "Ba3Ta2S8", "space_group": "R-3m", "property": "phonon spectrum", "method": {"name": "harmonic phonons by finite displacements in r²SCAN+rVV10", "program": "Our DFT code for the forces and phonopy 4.13 for the interpolation, with our own scripts for the force constants and sums", "known_error": "In our tests of r²SCAN, 11 of 136 crystals with a measured structure had an imaginary mode, and in 7 crystals whose lowest mode was at 20i to 73i cm⁻¹, VASP's lay within 9 cm⁻¹ of it."}, "notes": ["The force constants are from frozen waves at 4 distinct wavevectors, on a superlattice that is at least 13 Å across.", "The LO–TO splitting is from Born charges and ε∞ found by perturbation theory in our DFT code with r²SCAN.", "The optical frequencies at Γ are without the shift of the longitudinal modes.", "The zone's boundary is listed only where a wave doubles the cell.", "The dispersion's lines are in the reciprocal axes of the conventional cell, and run from Γ up to the wave that doubles the primitive cell. A point with * is interpolated, which is least sure for the lowest branches, and can make a real mode imaginary. At ζ = 0 the longitudinal modes have their shift for that direction.", "A negative frequency is an imaginary one.", "Wavevectors q are in the reciprocal axes of the conventional cell.", "The values leave out spin–orbit coupling.", "The remaining notes are on the crystal's structure and ground state.", "The gap in r²SCAN+rVV10 is typically 20 to 30% too narrow, by our tests."], "caution": "Some of these results are doubtful; see the notes after them.", "structure": {"cell": {"a": 6.885, "c": 26.408}, "sites": [["Ba", "3a", 0, 0, 0], ["Ba", "6c", 0, 0, 0.2064], ["Ta", "6c", 0, 0, 0.4065], ["S", "6c", 0, 0, 0.321], ["S", "18h", 0.1572, 0.8428, 0.1043]], "relaxed_in": "r²SCAN+rVV10", "starting_structure": "a calculated one from the Alexandria database"}, "values": {"has_imaginary_modes": true, "most_imaginary_frequency_cm-1": -46, "most_imaginary_at": "q = (0, 0, 3/2)", "highest_frequency_cm-1": 488, "optical_frequencies_at_gamma_cm-1": [-42, -42, -25, 44, 56, 56, 59, 59, 62, 62, 70, 83, 83, 84, 84, 87, 118, 121, 147, 147, 157, 157, 179, 179, 183, 184, 184, 198, 428, 428, 430, 430, 445, 453, 478, 480], "highest_longitudinal_frequency_at_gamma_cm-1": 488, "frequencies_at_zone_boundary_cm-1": {"q = (0, 0, 3/2)": [-46, -46, -20, 30, 30, 32, 32, 42, 63, 63, 66, 66, 68, 83, 83, 85, 85, 86, 89, 106, 118, 145, 145, 161, 161, 178, 178, 184, 184, 197, 200, 427, 427, 432, 432, 447, 477, 481, 488], "q = (0, 1/2, 1)": [-32, 18, 22, 46, 47, 49, 55, 64, 66, 69, 71, 72, 75, 87, 88, 108, 109, 115, 116, 120, 120, 142, 153, 153, 157, 164, 166, 169, 174, 190, 192, 425, 428, 437, 443, 463, 465, 468, 474], "q = (1/2, 0, 1/2)": [-30, -8, 26, 46, 48, 49, 52, 61, 64, 68, 70, 71, 75, 86, 88, 109, 112, 113, 114, 121, 122, 139, 150, 159, 159, 161, 165, 168, 179, 186, 194, 424, 429, 440, 440, 458, 463, 469, 476]}, "dispersion_cm-1": {"(ζ, 0, 0)": {"ζ = 0": [-42, -33, -25, 0, 0, 0, 44, 56, 59, 59, 62, 62, 70, 71, 83, 84, 84, 87, 106, 118, 121, 147, 151, 157, 157, 179, 179, 183, 185, 188, 198, 428, 428, 430, 445, 453, 461, 478, 480], "ζ = 3/4*": [-39, 14, 24, 33, 42, 49, 50, 60, 61, 65, 65, 71, 79, 82, 85, 85, 94, 95, 100, 108, 117, 144, 154, 160, 161, 169, 176, 176, 185, 189, 193, 426, 430, 435, 441, 449, 471, 474, 479], "ζ = 1*": [-45, -45, -22, 21, 21, 40, 40, 42, 55, 62, 62, 66, 66, 80, 82, 82, 85, 85, 93, 106, 127, 145, 145, 160, 160, 179, 179, 184, 184, 196, 200, 428, 428, 431, 431, 446, 477, 481, 488], "ζ = 3/2": [-32, 18, 22, 46, 47, 49, 55, 64, 66, 69, 71, 72, 75, 87, 88, 108, 109, 115, 116, 120, 120, 142, 153, 153, 157, 164, 166, 169, 174, 190, 192, 425, 428, 437, 443, 463, 465, 468, 474]}, "(ζ, ζ, 0)": {"ζ = 0": [-42, -33, -25, 0, 0, 0, 44, 56, 59, 59, 62, 62, 70, 71, 83, 84, 84, 87, 106, 118, 121, 147, 151, 157, 157, 179, 179, 183, 185, 188, 198, 428, 428, 430, 445, 453, 461, 478, 480], "ζ = 1/3*": [-27, -26, 30, 50, 52, 54, 60, 63, 67, 71, 72, 75, 86, 94, 99, 101, 105, 106, 111, 113, 120, 144, 154, 155, 160, 167, 169, 171, 179, 181, 184, 426, 426, 440, 442, 464, 464, 467, 469], "ζ = 1/2": [-32, 18, 22, 46, 47, 49, 55, 64, 66, 69, 71, 72, 75, 87, 88, 108, 109, 115, 116, 120, 120, 142, 153, 153, 157, 164, 166, 169, 174, 190, 192, 425, 428, 437, 443, 463, 465, 468, 474]}, "(0, 0, ζ)": {"ζ = 0": [-42, -42, -25, 0, 0, 0, 44, 56, 56, 59, 59, 62, 62, 70, 83, 83, 84, 84, 88, 118, 141, 147, 147, 157, 157, 179, 179, 185, 185, 194, 198, 428, 428, 430, 430, 445, 478, 480, 488], "ζ = 3/4*": [-44, -44, -23, 16, 16, 43, 43, 45, 45, 62, 62, 65, 65, 77, 82, 82, 85, 85, 91, 111, 133, 145, 145, 159, 159, 179, 179, 184, 184, 195, 199, 428, 428, 431, 431, 446, 477, 480, 488], "ζ = 3/2": [-46, -46, -20, 30, 30, 32, 32, 42, 63, 63, 66, 66, 68, 83, 83, 85, 85, 86, 89, 106, 118, 145, 145, 161, 161, 178, 178, 184, 184, 197, 200, 427, 427, 432, 432, 447, 477, 481, 488]}}, "density_of_states": {"bin_width_cm-1": 25, "percent_of_modes": [3, 7, 17, 12, 11, 3, 13, 9, 0, 0, 0, 0, 0, 0, 0, 0, 0, 10, 7, 2], "percent_imaginary": 3.9}, "mean_frequency_cm-1": null, "zero_point_energy_meV_per_atom": null, "vibrational_entropy_J_per_K_mol_atoms": null, "isochoric_heat_capacity_J_per_K_mol_atoms": null}, "ground_state": {"method": "r²SCAN+rVV10", "program": "our DFT code", "energy_above_hull_meV_per_atom": 29, "magnetic_order": "none"}, "notes_on_the_results": {"notes": ["There are imaginary modes at 4 of the 4 wavevectors that were calculated. The lowest calculated mode is 46i cm⁻¹ at q = (0, 0, 3/2). It has 52% of its kinetic energy on S and 46% on Ba, and moves the atoms mostly perpendicular to c. S moves furthest. So the crystal would distort at 0 K, unless zero-point motion prevents it. Heat can make such a structure stable, which harmonic phonons can't show.", "The sums over the modes don't count as values, since they need every mode to be real. With every imaginary mode, which is 3.9% of all, taken as a real one of the same size, the sums over the zone give a mean frequency of 174 cm⁻¹, a zero-point energy of 32.3 meV per atom, and at 298 K an entropy of 39.6 and a heat capacity of 22.8 J/(K·mol of atoms). The lowest gap in the spectrum runs from 200 to 424 cm⁻¹.", "The remaining notes are on the crystal's structure and ground state.", "The crystal lies 29 meV per atom above another structure of this formula, a measured one (COD 1530515) in space group P2/m."]}, "run_times": {"this_property": ["Our DFT code, r²SCAN+rVV10 single point (13 atoms, 4×4×4 k-mesh): 18 s on 4 vCPUs (Intel Xeon).", "Our DFT code, r²SCAN+rVV10 single point, 44 runs: from 10 s (13 atoms, 4×4×4 k-mesh) to 47 s (26 atoms, 32 k-points) on 16 vCPUs (Intel Xeon), summing to 19 min.", "Our DFT code, r²SCAN DFPT permittivity and Born charges with their ground state (13 atoms, 49 k-points, further k-points of its own for the field's response): 31 s on 16 vCPUs (Intel Xeon).", "phonopy, phonon spectrum and thermal properties from given force constants (13 atoms): 3 s on 4 vCPUs (AMD EPYC).", "phonopy, phonon density of states from given force constants (13 atoms): 2 s on 4 vCPUs (AMD EPYC).", "phonopy, phonon dispersion from given force constants (13 atoms): 2 s on 4 vCPUs (AMD EPYC).", "Together these used 5.3 vCPU-hours."]}}